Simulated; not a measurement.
{"formula": "CuCr4TiSe8", "space_group": "F-43m", "property": "orbital make-up of the electronic states", "method": {"name": "r²SCAN, with Löwdin's projections of the states", "program": "our DFT code", "known_error": "In our tests on 61 crystals, our DFT code and VASP agreed within 0.05 eV on a centre and 1 point on a share nine times in ten, but another choice of orbitals often changes a share by 10 to 60% of itself, and typically moves a centre by 0.1 eV, or by 0.3 for an early metal's d and 0.7 for a metal's p."}, "notes": ["Our DFT code projects the states on free atoms' orbitals, made orthogonal by Löwdin's method, and our own script averages over energy, so counts and shares are approximate.", "A shell's centre is the mean energy of the middle 80% of its filled states, over all its element's atoms, and its marks are the means around their 10% and 90% points. Its count includes its share of the bonds, so a formally empty shell has one too.", "Energies are from the Fermi level, and states are counted down to −12 eV, or −17 for Cr 3d, Ti 3d and Se 4p. A shell may have gaps between its marks, so its centre is a mean and needn't be a level. Weight in a distant band can pull a mark far out, and the centre too.", "Densities of states are of both spins, and are converged to about 5%, except beside narrow peaks and in dips. Those at the Fermi level are averaged over about 0.1 eV, so beside a steep edge they take in its tail.", "The rest of the states lies in shells that aren't named, such as most elements' outer s, or in no orbital, as between the atoms. Most metals' empty p shells aren't projected on, so their neighbours' counts and shares take in part of that weight.", "These states are calculated without spin–orbit coupling, which would split Se 4p.", "The remaining notes are on the crystal's structure and ground state.", "Without a U, r²SCAN can turn an insulating sulfide or selenide with moments into a metal, as r²SCAN did GaV₄S₈ in our tests, though most such metals had no gap in HSE06 either.", "r²SCAN can give a metal moments that are too large, or that the real one lacks, and can choose the wrong order."], "caution": "The crystal's structure or ground state is in some doubt; see the notes after the results.", "values": {"filled_shells": {"Cu 3d": {"electrons_per_atom": 9.7, "centre_eV": -2.21, "lower_mark_eV": -3.8, "upper_mark_eV": -1.1}, "Cr 3d": {"electrons_per_atom": 4.7, "centre_eV": -2.68, "lower_mark_eV": -5.1, "upper_mark_eV": -1.4}, "Ti 3d": {"electrons_per_atom": 2.7, "centre_eV": -2.24, "lower_mark_eV": -6.2, "upper_mark_eV": -0.1}, "Se 4p": {"electrons_per_atom": 4.7, "centre_eV": -3.58, "lower_mark_eV": -5.4, "upper_mark_eV": -1.6}}, "states_at_the_fermi_level_per_eV_per_atom": 0.4, "mean_states_per_eV_per_atom_in_ranges_from_the_fermi_level": {"−1.5 to 0 eV": 0.41, "−0.3 to 0 eV": 0.25, "0 to 0.3 eV": 0.26, "0 to 1.5 eV": 0.48}, "shares_at_the_fermi_level_percent": {"Ti 3d": 57, "Se 4p": 20, "Cr 3d": 17, "Cu 3d": 1, "the rest": 5}, "states_at_the_fermi_level_per_eV_per_atom_of_its_element": {"Cu 3d": 0.077, "Cr 3d": 0.24, "Ti 3d": 3.19, "Se 4p": 0.14}}, "structure": {"cell": {"a": 10.553}, "sites": [["Cu", "4a", 0, 0, 0], ["Cr", "16e", 0.6283, 0.6283, 0.6283], ["Ti", "4c", 0.25, 0.25, 0.25], ["Se", "16e", 0.384, 0.384, 0.384], ["Se", "16e", 0.867, 0.867, 0.867]], "relaxed_in": "r²SCAN", "starting_structure": "a calculated one from the Open Quantum Materials Database"}, "ground_state": {"method": "r²SCAN", "program": "our DFT code", "energy_above_hull_meV_per_atom": 33, "magnetic_order": "ferromagnetic"}, "notes_on_the_results": {"notes": ["Within 1.5 eV of the Fermi level the density of states, per eV and atom and averaged over about 0.1 eV, is highest (1.01) at +1.25 eV. Unaveraged, it is under 0.002, as in a gap or a very light band, from about −0.69 to −0.29 eV.", "The remaining notes are on the crystal's structure and ground state.", "The Ti ions lie on a symmetry axis and, by a rough count from the net moment, may have their d level partly filled, and no run started from a Jahn–Teller distortion that alternates from ion to ion. So r²SCAN could have missed a gap that needs such a distortion, or an order of the orbitals or charges.", "The ground state's Fermi level lies about 0.3 eV above a gap of about 0.4 eV, with 1 electron between them for every 14 atoms."]}, "run_times": {"this_property": ["Our DFT code, r²SCAN single point with density of states (14 atoms, 6×6×6 k-mesh, 11×11×11 k-mesh for the density of states, spin-polarised): 64 s on 16 vCPUs (AMD EPYC)."]}}